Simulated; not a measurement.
{"property": "adsorption energy", "adsorbate": "SF6", "adsorbate_name": "sulfur hexafluoride", "adsorbate_formula": "F6S", "surface": "bare rutile TiO₂(110)", "series": ["Adsorption of fluorinating gases on bare rutile TiO₂(110), changing the gas", "Adsorption of SF6 on rutile TiO₂(110), changing how the surface is ended"], "definition": "The energy of the slab with one adsorbate, less those of the relaxed clean slab and the free adsorbate, so that a negative one means binding. It has no zero-point, thermal or spin–orbit term.", "method": "Plane-wave PAW DFT, with a dipole correction and Gaussian smearing of 0.01 eV, extrapolated to none. r²SCAN+rVV10 relaxed the slabs at a cutoff of 570 eV with a shifted 2×2 mesh. rev-vdW-DF2, RPBE-D3, HSE06-D3 and ωB97M-V are self-consistent single points on those structures, at 510 eV (570 for ωB97M-V). D3 is the dftd3 library's, with zero damping for RPBE and Becke–Johnson damping for HSE06. The free adsorbate is in a box, at Γ. The DFT code's cutoffs are the middle of a smooth edge, and its single points have its search for lower electronic states. The slab's runs have no spin, and that with the adsorbate was tested for a magnetic state.", "slab": "The slab was cut from the bulk crystal, with 3 trilayers, of which the lowest is held. Its back has split water, which stands in for the crystal below. Its cell has 78 O, 12 H and 36 Ti, and one adsorbate on one side, which is 0.87 per nm².", "search": "The learned potential PET-MAD with D3 and another learned potential proposed poses from 240 starts and 48 further moves. DFT took a few steps in 9 trials, and went on to relax 4. The search was for the whole molecule, and didn't look for its reactions, whose products may lie much lower. Starts were put in contact, so a barrier may lie between the gas and a structure here.", "known_errors": "Against 25 measured energies of small molecules on bare MgO, TiO₂ and ZnO, r²SCAN+rVV10 passed our check. It missed them by 0.12 eV on average (20% of their mean), always binding too strongly, and changes between like cases by 0.08 eV (23%). The other methods' errors in the energies were 9% in rev-vdW-DF2, 17% in RPBE-D3, 24% in HSE06-D3 and 19% in ωB97M-V. None of those adsorbates had F or S, so this case counts as unchecked. In 76 adsorptions of molecules on silicon and, less often, its oxide and nitride, mostly weak ones, the mean differences from our values corrected to CCSD(T) were 8% (0.05 eV) for r²SCAN+rVV10, 10% for rev-vdW-DF2, 12% for ωB97M-V, 15% for RPBE-D3 and 17% for HSE06-D3. In 70 random cases, two searches that were at least as thorough as this one differed by over 0.05 eV in five (by up to 1.2 eV, or about 50%), and in a sixth only one of them found a minimum with the molecule whole. So a lower structure is missed in a few per cent or more. In 25 cases, 1.3 to 2 times the area moved the energy by 0.02 eV on average (1%), and 0.19 at most. In 27 cases on nine crystalline faces, a slab half as thick again moved it by 0.01 eV on average (1%) and 0.08 at most, but on rutile TiO₂(110) the thickness moved it by up to 0.3 eV (12%).", "notes": ["Binding on this face swings with the number of layers. On the bare slab, split water is bound about 0.1 eV (8%) more strongly than the mean for six and seven layers, and NH₃ within 2% of it. The slab's highest filled level lies in its lower half, about 0.3 eV inside the upper half's gap."], "adsorption_energy_eV": {"r²SCAN+rVV10": -0.49, "rev-vdW-DF2": -0.32, "RPBE-D3": -0.25, "HSE06-D3": -0.44, "ωB97M-V": -0.48}, "agreement": "The 5 functionals agree on the sign. They span 0.24 eV, or 49% of r²SCAN+rVV10's value.", "in_r²SCAN+rVV10": {"geometry": {"about": "A bond here is a distance within 0.4 Å of the sum of two covalent radii, or 0.3 Å with H, and a partial one within about 0.7 Å.", "binding": "Its F is near enough to the surface's Ti for a long or partial bond.", "bonds_to_the_surface": {"adsorbate F (which had bonds to 1 S) to surface Ti (which had bonds to 5 O)": {"ang": [2.61], "bond_index_ICOBI": [0.06]}}, "height_of_its_lowest_F_over_the_outermost_O_ang": 1.16, "its_most_changed_bonds_free_and_adsorbed_ang": {"S–F": [[1.574, 1.604], [1.574, 1.602], [1.574, 1.56], [1.574, 1.56]]}, "largest_move_in_the_slab_but_for_H_ang": {"O": 0.06}, "shortest_distance_to_its_periodic_images_ang": 9.21}, "parts_of_the_energy_eV": {"straining_the_slab": 0.02, "straining_the_adsorbate": 0.04, "joining_the_two_in_those_shapes": -0.55}, "rVV10's_term_within_the_whole_eV": -0.3, "bader_charges_e": {"net_on_the_adsorbate's_atoms": -0.01, "at_its_closest_bonds_before_and_after": {"adsorbate F (which had bonds to 1 S)": [-0.69, -0.7], "surface Ti (which had bonds to 5 O)": [2.33, 2.33]}}, "dipole_of_the_free_adsorbate_debye": 0.0, "shift_of_the_vacuum_level_on_adsorption_eV": -0.41, "structure": {"about": "In Å, from the slab's nearest atom, with z along the outward normal.", "cell_ang": [[10.972, 0.0, 0.0], [3.312, 10.46, 0.0], [0.0, 0.0, 31.0]], "adsorbate": ["S -1.17 -0.85 3.74", "F -2.09 0.41 3.69", "F -0.25 -0.19 2.59", "F -2.08 -1.53 2.61", "F -0.26 -0.18 4.82", "F -2.06 -1.50 4.84", "F -0.24 -2.11 3.72"], "nearest_atoms_of_the_slab": ["Ti 0.00 0.00 0.00", "Ti -2.37 -1.74 0.00", "O -1.91 0.12 0.26", "O -0.46 -1.86 0.26", "O 0.48 1.86 0.31", "O 1.92 -0.11 0.31", "O -1.91 2.60 1.43", "O 1.91 -2.60 1.43", "O -4.28 0.87 1.43", "O -4.29 -1.63 0.32", "O -2.85 -3.60 0.31", "O -0.47 -4.34 1.43", "Ti -3.10 1.75 0.36", "Ti 0.73 -3.49 0.36"]}}, "orbital_levels_from_the_vacuum_eV": {"about": "A thin slab's edges differ from a thick crystal's, and may be those of either face. An empty level within 1.2 eV of the vacuum is left out.", "r²SCAN+rVV10": {"clean_slab_over_the_whole_zone": {"highest_filled": -7.53, "lowest_empty": -5.3}, "free_adsorbate": {"highest_filled": -10.69, "lowest_empty": -2.46}, "clean_slab_on_the_mesh": {"highest_filled": -7.59, "lowest_empty": -5.22}, "with_the_adsorbate_on_the_mesh": {"highest_filled": -7.18, "lowest_empty": -4.8, "shares_of_those_on_the_adsorbate": [0.0, 0.0]}}, "HSE06": {"clean_slab_over_the_whole_zone": {"highest_filled": -8.26, "lowest_empty": -4.88}, "free_adsorbate": {"highest_filled": -12.01, "lowest_empty": -2.0}, "clean_slab_on_the_mesh": {"highest_filled": -8.33, "lowest_empty": -4.82}, "with_the_adsorbate_on_the_mesh": {"highest_filled": -7.92, "lowest_empty": -4.41, "shares_of_those_on_the_adsorbate": [0.0, 0.0]}}}, "runs_below": "They are those on the slab with its adsorbate, and any that ran out of memory. The references' had like inputs, and are left out with their warnings. The first steps were stopped after six on purpose, which the DFT code can call a failure.", "run_times": ["relaxations with a learned potential, and not DFT (133 atoms): 46 s on one shared H100.", "search for poses with the learned potential PET-MAD-S 1.6.0 and D3 (133 atoms): 1,241 s on 16 vCPUs (AMD EPYC).", "r²SCAN+rVV10 first steps from several poses in the DFT code, 3 runs (133 atoms): 208 to 3,062 s each on 8 vCPUs (AMD EPYC, Intel Xeon).", "r²SCAN+rVV10 relaxation, 3 runs (133 atoms): 203 to 652 s each on 8 vCPUs (AMD EPYC).", "r²SCAN+rVV10 single point (133 atoms): 832 s on 16 vCPUs (Intel Xeon).", "rev-vdW-DF2 and RPBE single points (133 atoms): 228 s on 8 vCPUs (Intel Xeon).", "HSE06 single point (133 atoms): 1,131 s on 16 vCPUs (Intel Xeon).", "run in the DFT code that needed more memory: 3,572 s on 16 vCPUs (Intel Xeon).", "ωB97M-V single point (133 atoms): 4,299 s on 32 vCPUs (Intel Xeon)."]}